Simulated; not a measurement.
{"series": "Core levels of the products of the adsorption of TiI4 on Si(100)", "what_changes": "how the surface is ended", "about": "These values are gathered from the members' own records, and the series may have further members that aren't given here. A pair of members is compared in the methods that have both. The methods disagree on it if two put it in opposite orders, each by more than any stated margin, and it's otherwise too close to tell if one is within that margin. Signs are counted likewise. A percentage is null where the mean size is within the margin. Agreement between methods doesn't show that they're right.", "quantities": [{"quantity": "Ti 2p3/2 binding energy from the clean face's vacuum level, in eV", "methods_and_checks": ["Plane-wave PAW DFT in VASP 6.6.1, as the difference of total energies with and without a core hole, corrected on a surface for the hole's periodic images. Each functional takes the same structure, which r²SCAN+rVV10 in our DFT code relaxed, mostly from a learned potential's proposal. Each element's binding energies are tied to one measured line, so the functionals' agreement on their size shows little, and it's their changes between members that test them. The runs have a frozen core, and on our test molecules r²SCAN's 2p shifts of Al, Si, P and S were on average 6 to 7% larger than all-electron PySCF's, by up to 0.6 eV, and some metals' were off by as large a share or more. A small shift whose initial- and final-state parts nearly cancel can be off by a larger one. A member with unlike atoms of an element gives the sort that its note names. Unless the quantity names an element, that atom can be of another element from one member to the next, as the one that binds comes first. Outside metals each face has its own zero, its vacuum level, so a change of binding energy between faces includes that of their potentials, and spectra wouldn't show it as it stands. Members can differ in their site and coverage, and their own records have the known errors."], "members": [{"member": "bare Si(100), with buckled dimers (p(2×2))", "note": "Its energy was slow to settle, probably as electrons drifted into a level that the hole pulls down, so every functional's value may include some or all of that transfer.", "r²SCAN": 460.15, "HSE06": 459.88, "PBEsol": 459.91}, {"member": "Si(100)-(2×1), with one Cl on each dimer atom", "note": "Its energy was slow to settle, probably as electrons drifted into a level that the hole pulls down, so every functional's value may include some or all of that transfer. Its values, but for PBEsol's, are from a second start, which stops sooner, with less transfer of electrons, and where a transfer is real the first may be the better.", "HSE06": 462.44, "PBEsol": 462.1}]}, {"quantity": "shift from free TiI4's Ti bonded to 4 I, in eV", "methods_and_checks": ["Plane-wave PAW DFT in VASP 6.6.1, as the difference of total energies with and without a core hole, corrected on a surface for the hole's periodic images. Each functional takes the same structure, which r²SCAN+rVV10 in our DFT code relaxed, mostly from a learned potential's proposal. Each element's binding energies are tied to one measured line, so the functionals' agreement on their size shows little, and it's their changes between members that test them. The runs have a frozen core, and on our test molecules r²SCAN's 2p shifts of Al, Si, P and S were on average 6 to 7% larger than all-electron PySCF's, by up to 0.6 eV, and some metals' were off by as large a share or more. A small shift whose initial- and final-state parts nearly cancel can be off by a larger one. A member with unlike atoms of an element gives the sort that its note names. Unless the quantity names an element, that atom can be of another element from one member to the next, as the one that binds comes first. Outside metals each face has its own zero, its vacuum level, so a change of binding energy between faces includes that of their potentials, and spectra wouldn't show it as it stands. Members can differ in their site and coverage, and their own records have the known errors."], "members": [{"member": "bare Si(100), with buckled dimers (p(2×2))", "note": "Its energy was slow to settle, probably as electrons drifted into a level that the hole pulls down, so every functional's value may include some or all of that transfer.", "r²SCAN": -3.0, "HSE06": -3.19, "PBEsol": -2.91}, {"member": "Si(100)-(2×1), with one Cl on each dimer atom", "note": "Its energy was slow to settle, probably as electrons drifted into a level that the hole pulls down, so every functional's value may include some or all of that transfer. Its values, but for PBEsol's, are from a second start, which stops sooner, with less transfer of electrons, and where a transfer is real the first may be the better.", "HSE06": -0.63, "PBEsol": -0.72}]}, {"quantity": "I 3d5/2 binding energy from the clean face's vacuum level, in eV", "methods_and_checks": ["Plane-wave PAW DFT in VASP 6.6.1, as the difference of total energies with and without a core hole, corrected on a surface for the hole's periodic images. Each functional takes the same structure, which r²SCAN+rVV10 in our DFT code relaxed, mostly from a learned potential's proposal. Each element's binding energies are tied to one measured line, so the functionals' agreement on their size shows little, and it's their changes between members that test them. The runs have a frozen core, and on our test molecules r²SCAN's 2p shifts of Al, Si, P and S were on average 6 to 7% larger than all-electron PySCF's, by up to 0.6 eV, and some metals' were off by as large a share or more. A small shift whose initial- and final-state parts nearly cancel can be off by a larger one. A member with unlike atoms of an element gives the sort that its note names. Unless the quantity names an element, that atom can be of another element from one member to the next, as the one that binds comes first. Outside metals each face has its own zero, its vacuum level, so a change of binding energy between faces includes that of their potentials, and spectra wouldn't show it as it stands. Members can differ in their site and coverage, and their own records have the known errors."], "members": [{"member": "bare Si(100), with buckled dimers (p(2×2))", "note": "3d5/2 of I, bonded to Si of the surface; its sort is unchecked against measurements", "r²SCAN": 624.43, "HSE06": 624.38, "PBEsol": 624.38}, {"member": "Si(100)-(2×1), with one Cl on each dimer atom", "note": "3d5/2 of I, bonded to Si of the surface; its sort is unchecked against measurements", "r²SCAN": 625.0, "HSE06": 625.03, "PBEsol": 624.95}], "agreement": {"margin": 0.1, "all methods": {"on_each_member's_sign": {"agree": 2, "disagree": 0}, "on_each_pair's_order": {"agree": 1, "disagree": 0}}, "HSE06 against r²SCAN": {"on_each_member's_sign": {"agree": 2, "disagree": 0}, "on_each_pair's_order": {"agree": 1, "disagree": 0}, "mean_difference": -0.01, "mean_absolute_difference_as_percent_of_the_mean_size": 0.0, "mean_absolute_difference_in_changes_between_members_as_percent_of_their_mean_size": 14.0}, "PBEsol against r²SCAN": {"on_each_member's_sign": {"agree": 2, "disagree": 0}, "on_each_pair's_order": {"agree": 1, "disagree": 0}, "mean_difference": -0.05, "mean_absolute_difference_as_percent_of_the_mean_size": 0.0, "mean_absolute_difference_in_changes_between_members_as_percent_of_their_mean_size": 0.0}}}, {"quantity": "shift from free TiI4's I bonded to Ti, in eV", "methods_and_checks": ["Plane-wave PAW DFT in VASP 6.6.1, as the difference of total energies with and without a core hole, corrected on a surface for the hole's periodic images. Each functional takes the same structure, which r²SCAN+rVV10 in our DFT code relaxed, mostly from a learned potential's proposal. Each element's binding energies are tied to one measured line, so the functionals' agreement on their size shows little, and it's their changes between members that test them. The runs have a frozen core, and on our test molecules r²SCAN's 2p shifts of Al, Si, P and S were on average 6 to 7% larger than all-electron PySCF's, by up to 0.6 eV, and some metals' were off by as large a share or more. A small shift whose initial- and final-state parts nearly cancel can be off by a larger one. A member with unlike atoms of an element gives the sort that its note names. Unless the quantity names an element, that atom can be of another element from one member to the next, as the one that binds comes first. Outside metals each face has its own zero, its vacuum level, so a change of binding energy between faces includes that of their potentials, and spectra wouldn't show it as it stands. Members can differ in their site and coverage, and their own records have the known errors."], "members": [{"member": "bare Si(100), with buckled dimers (p(2×2))", "note": "", "r²SCAN": -1.72, "HSE06": -1.82, "PBEsol": -1.8}, {"member": "Si(100)-(2×1), with one Cl on each dimer atom", "note": "", "r²SCAN": -1.14, "HSE06": -1.17, "PBEsol": -1.23}], "agreement": {"margin": 0.1, "all methods": {"on_each_member's_sign": {"agree": 2, "disagree": 0}, "on_each_pair's_order": {"agree": 1, "disagree": 0}}, "HSE06 against r²SCAN": {"on_each_member's_sign": {"agree": 2, "disagree": 0}, "on_each_pair's_order": {"agree": 1, "disagree": 0}, "mean_difference": -0.065, "mean_absolute_difference_as_percent_of_the_mean_size": 4.5, "mean_absolute_difference_in_changes_between_members_as_percent_of_their_mean_size": 12.1}, "PBEsol against r²SCAN": {"on_each_member's_sign": {"agree": 2, "disagree": 0}, "on_each_pair's_order": {"agree": 1, "disagree": 0}, "mean_difference": -0.085, "mean_absolute_difference_as_percent_of_the_mean_size": 5.9, "mean_absolute_difference_in_changes_between_members_as_percent_of_their_mean_size": 1.7}}}, {"quantity": "shift from the substrate's own line, of a surface atom that the species has changed, in eV", "methods_and_checks": ["Plane-wave PAW DFT in VASP 6.6.1, as the difference of total energies with and without a core hole, corrected on a surface for the hole's periodic images. Each functional takes the same structure, which r²SCAN+rVV10 in our DFT code relaxed, mostly from a learned potential's proposal. Each element's binding energies are tied to one measured line, so the functionals' agreement on their size shows little, and it's their changes between members that test them. The runs have a frozen core, and on our test molecules r²SCAN's 2p shifts of Al, Si, P and S were on average 6 to 7% larger than all-electron PySCF's, by up to 0.6 eV, and some metals' were off by as large a share or more. A small shift whose initial- and final-state parts nearly cancel can be off by a larger one. A member with unlike atoms of an element gives the sort that its note names. Unless the quantity names an element, that atom can be of another element from one member to the next, as the one that binds comes first. Outside metals each face has its own zero, its vacuum level, so a change of binding energy between faces includes that of their potentials, and spectra wouldn't show it as it stands. Members can differ in their site and coverage, and their own records have the known errors."], "members": [{"member": "bare Si(100), with buckled dimers (p(2×2))", "note": "2p3/2 of surface Si bonded to 3 Si, and to Ti of the species; its sort is unchecked against measurements", "r²SCAN": -0.29, "HSE06": -0.22, "PBEsol": -0.27}, {"member": "Si(100)-(2×1), with one Cl on each dimer atom", "note": "2p3/2 of surface Si bonded to 3 Si, and to I of the species; its sort is unchecked against measurements", "r²SCAN": 0.62, "HSE06": 0.63, "PBEsol": 0.55}], "agreement": {"margin": 0.1, "all methods": {"on_each_member's_sign": {"agree": 2, "disagree": 0}, "on_each_pair's_order": {"agree": 1, "disagree": 0}}, "HSE06 against r²SCAN": {"on_each_member's_sign": {"agree": 2, "disagree": 0}, "on_each_pair's_order": {"agree": 1, "disagree": 0}, "mean_difference": 0.04, "mean_absolute_difference_as_percent_of_the_mean_size": 8.8, "mean_absolute_difference_in_changes_between_members_as_percent_of_their_mean_size": 6.6}, "PBEsol against r²SCAN": {"on_each_member's_sign": {"agree": 2, "disagree": 0}, "on_each_pair's_order": {"agree": 1, "disagree": 0}, "mean_difference": -0.025, "mean_absolute_difference_as_percent_of_the_mean_size": 9.9, "mean_absolute_difference_in_changes_between_members_as_percent_of_their_mean_size": 9.9}}}]}